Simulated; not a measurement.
{"series": "XPS lines: The electrode's outermost N site at interface 1, in a stack of monoclinic HfO₂(010) between TiN(001) electrodes, by what takes it", "what_changes": "what takes it. The atom with the hole differs too, as each member says", "about": "These values are gathered from the members' own records, and the series may have further members that aren't given here. A pair of members is compared in the methods that have both. The methods disagree on it if two put it in opposite orders, each by more than any stated margin, and it's otherwise too close to tell if one is within that margin. Signs are counted likewise. A percentage is null where the mean size is within the margin. Agreement between methods doesn't show that they're right.", "quantities": [{"quantity": "the change that the defect makes in an atom's N 1s binding energy, in eV", "methods_and_checks": ["XPS binding energies by ΔSCF in VASP 6.6.1, with plane waves to 420 eV and PAW potentials, in the meta-GGA r²SCAN, the meta-GGA LAK and the GGA PBEsol, each self-consistent. A binding energy is the total energy with one core electron taken from one atom, less the ground state's, with the atoms held. The valence electrons relax about the hole. The hole is spherical and has no spin, and the other core electrons are frozen, so there are no multiplets, spin–orbit splittings, satellites or widths. The structures were relaxed beforehand in our DFT code's r²SCAN. The runs have the one k-point (¼, ¼, 0), 0.2 eV of Gaussian smearing and no spin. The electron goes to the Fermi level, so the cell stays neutral. The hole's periodic images are removed by this study's own model of a Gaussian charge between grounded plates, with the oxide's calculated optical permittivity. The metal's electrons screen the hole, partly on its own atom, whose gain is counted in the bands within about 1 eV of the Fermi level. Holes are made only in the metal and within about 5.5 Å of it, since in so small a cell a further one and its images can pull the oxide's conduction band down to the Fermi level. The defect has the lowest form that a search found near its site, from starts that were built by rule or proposed by learned potentials. It's named as it was built, and its bonds show what it became. Only a few of the added and near atoms have a hole. Most near ones were picked for a bond to an added atom or for the largest change of their potential in our DFT code, so they aren't typical. The Fermi level sets its charge. Its own images are removed by that model too, with the static permittivity and a charge that is fitted to the far atoms' levels. Each binding energy is calculated as a difference from the same line in a gas, and put on an absolute scale by the measured N 1s at 405.56 eV in NH₃ (as given in Huang, J. Chem. Theory Comput., 20, 7990, 2024). A shift uses no measured value. Against measurements, this study's HSE06 values (r²SCAN's at metals) were off on average by 0.32 eV (28.4%) in 55 shifts of atoms at interfaces or defects (with the right sign in 50 of the 51 of 0.3 eV or more), 0.33 eV (12.1%) in 16 shifts between layers (with the right sign in 16 of the 16 of 0.3 eV or more) and 0.42 eV (42% of a typical shift of 1 eV) in 38 lines counted from another element's or from a metal's Fermi level. Our marks are 25% with nine right signs in ten for each of the first two groups, and 0.5 eV for the third. By those, the first misses. Without GeO₂'s values, whose miss led us to change Ge's PAW file, the first group was 0.29 eV (26.6%) off, and the first misses. 49 more measured values have no calculated one. A measured peak's assignment to a bonding is itself often inferred, and some were measured on another shell, as Ga's and Ge's 3d. As a test of the frozen core, HSE06's shifts between gas molecules were set against all-electron ΔSCF in PySCF: N 1s was, on average over 5 shifts, 0.07 eV (2%) off. Each value is one atom's, in one small model, and atoms of one bonding differ by a few tenths of an eV in a glass. The core is frozen but for the hole."], "members": [{"member": "C in place of N (built at N109), in the electrode's outer plane at interface 1: N73, 3.0 Å from the defect's centre, with bonds to six Ti", "r²SCAN": -0.06, "LAK": -0.07, "PBEsol": -0.06}, {"member": "F in place of N (built at N109), in the electrode's outer plane at interface 1: N99, 3.0 Å from the defect's centre, with bonds to five Ti and one Hf", "r²SCAN": 0.2, "LAK": 0.2, "PBEsol": 0.19}, {"member": "a vacancy of N (built at N109), in the electrode's outer plane at interface 1: N99, 3.0 Å from the defect's centre, with bonds to five Ti and one Hf", "r²SCAN": 0.2, "LAK": 0.19, "PBEsol": 0.2}], "agreement": {"margin": 0.1, "all methods": {"on_each_member's_sign": {"agree": 2, "disagree": 0, "too_close_to_tell": 1}, "on_each_pair's_order": {"agree": 2, "disagree": 0, "too_close_to_tell": 1}}, "LAK against r²SCAN": {"on_each_member's_sign": {"agree": 2, "disagree": 0, "too_close_to_tell": 1}, "on_each_pair's_order": {"agree": 2, "disagree": 0, "too_close_to_tell": 1}, "mean_difference": -0.00667, "mean_absolute_difference_as_percent_of_the_mean_size": 4.3, "mean_absolute_difference_in_changes_between_members_as_percent_of_their_mean_size": 3.8}, "PBEsol against r²SCAN": {"on_each_member's_sign": {"agree": 2, "disagree": 0, "too_close_to_tell": 1}, "on_each_pair's_order": {"agree": 2, "disagree": 0, "too_close_to_tell": 1}, "mean_difference": -0.00333, "mean_absolute_difference_as_percent_of_the_mean_size": 2.2, "mean_absolute_difference_in_changes_between_members_as_percent_of_their_mean_size": 3.8}}}, {"quantity": "the change that the defect makes in an atom's Ti 2p binding energy, in eV", "methods_and_checks": ["XPS binding energies by ΔSCF in VASP 6.6.1, with plane waves to 420 eV and PAW potentials, in the meta-GGA r²SCAN, the meta-GGA LAK and the GGA PBEsol, each self-consistent. A binding energy is the total energy with one core electron taken from one atom, less the ground state's, with the atoms held. The valence electrons relax about the hole. The hole is spherical and has no spin, and the other core electrons are frozen, so there are no multiplets, spin–orbit splittings, satellites or widths. The structures were relaxed beforehand in our DFT code's r²SCAN. The runs have the one k-point (¼, ¼, 0), 0.2 eV of Gaussian smearing and no spin. The electron goes to the Fermi level, so the cell stays neutral. The hole's periodic images are removed by this study's own model of a Gaussian charge between grounded plates, with the oxide's calculated optical permittivity. The metal's electrons screen the hole, partly on its own atom, whose gain is counted in the bands within about 1 eV of the Fermi level. Holes are made only in the metal and within about 5.5 Å of it, since in so small a cell a further one and its images can pull the oxide's conduction band down to the Fermi level. The defect has the lowest form that a search found near its site, from starts that were built by rule or proposed by learned potentials. It's named as it was built, and its bonds show what it became. Only a few of the added and near atoms have a hole. Most near ones were picked for a bond to an added atom or for the largest change of their potential in our DFT code, so they aren't typical. The Fermi level sets its charge. Its own images are removed by that model too, with the static permittivity and a charge that is fitted to the far atoms' levels. Each binding energy is calculated as a difference from the same line in a gas, and put on an absolute scale by the measured Ti 2p₃/₂ at 465.4 eV in TiCl₄ (as given in Kahk, Faraday Discuss., 236, 364, 2022). A shift uses no measured value. Against measurements, this study's HSE06 values (r²SCAN's at metals) were off on average by 0.32 eV (28.4%) in 55 shifts of atoms at interfaces or defects (with the right sign in 50 of the 51 of 0.3 eV or more), 0.33 eV (12.1%) in 16 shifts between layers (with the right sign in 16 of the 16 of 0.3 eV or more) and 0.42 eV (42% of a typical shift of 1 eV) in 38 lines counted from another element's or from a metal's Fermi level. Our marks are 25% with nine right signs in ten for each of the first two groups, and 0.5 eV for the third. By those, the first misses. Without GeO₂'s values, whose miss led us to change Ge's PAW file, the first group was 0.29 eV (26.6%) off, and the first misses. 49 more measured values have no calculated one. A measured peak's assignment to a bonding is itself often inferred, and some were measured on another shell, as Ga's and Ge's 3d. As a test of the frozen core, HSE06's shifts between gas molecules were set against all-electron ΔSCF in PySCF: Ti 2p was, in one shift, 0.29 eV (7%) too large. Each value is one atom's, in one small model, and atoms of one bonding differ by a few tenths of an eV in a glass. The core is frozen but for the hole."], "members": [{"member": "C in place of N (built at N109), in the electrode's outer plane at interface 1: Ti113, bonded to the added C, with bonds to four N, one C and one O", "r²SCAN": -0.08, "LAK": -0.07, "PBEsol": -0.11}, {"member": "F in place of N (built at N109), in the electrode's outer plane at interface 1: Ti103, bonded to the added F, with bonds to four N, one F and one O", "r²SCAN": -0.18, "LAK": -0.21, "PBEsol": -0.15}, {"member": "O in place of N (built at N109), in the electrode's outer plane at interface 1: Ti94, bonded to the added O, with bonds to five N and one O", "r²SCAN": 0.09, "LAK": 0.09, "PBEsol": 0.1}, {"member": "a vacancy of N (built at N109), in the electrode's outer plane at interface 1: Ti103, 2.2 Å from the defect's centre, with bonds to four N and one O", "r²SCAN": -0.28, "LAK": -0.27, "PBEsol": -0.28}], "agreement": {"margin": 0.1, "all methods": {"on_each_member's_sign": {"agree": 2, "disagree": 0, "too_close_to_tell": 2}, "on_each_pair's_order": {"agree": 4, "disagree": 0, "too_close_to_tell": 2}}, "LAK against r²SCAN": {"on_each_member's_sign": {"agree": 2, "disagree": 0, "too_close_to_tell": 2}, "on_each_pair's_order": {"agree": 4, "disagree": 0, "too_close_to_tell": 2}, "mean_difference": -0.0025, "mean_absolute_difference_as_percent_of_the_mean_size": 7.9, "mean_absolute_difference_in_changes_between_members_as_percent_of_their_mean_size": 10.7}, "PBEsol against r²SCAN": {"on_each_member's_sign": {"agree": 2, "disagree": 0, "too_close_to_tell": 2}, "on_each_pair's_order": {"agree": 4, "disagree": 0, "too_close_to_tell": 2}, "mean_difference": 0.0025, "mean_absolute_difference_as_percent_of_the_mean_size": 11.1, "mean_absolute_difference_in_changes_between_members_as_percent_of_their_mean_size": 15.7}}}]}